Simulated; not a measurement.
{"material": "WSi₂ on CdTe(110)", "family": "semiconductors under one contact", "design": {"semiconductor": "CdTe", "face": "(110)", "contact": "WSi2"}, "name": "WSi₂ on CdTe(110)", "semiconductor": "CdTe", "semiconductor_face": "(110)", "contact": "WSi2", "contact_structure": "MoSi₂ type", "contact_space_group": "I4/mmm", "spin": "none, so any magnetic order is left out", "terminating_element": null, "segregated_element": null, "method": "Periodic cells of alternating semiconductor and contact, each with two interfaces and its own orientation of the contact, which takes the strain. The learned potential PET-MAD chose each cell's endings and arrangement. Our DFT code then relaxed all but the semiconductor's middle in r²SCAN (PAW, 480 eV). A barrier joins r²SCAN's Fermi level to the bulk's HSE06 band edges through the electrostatic potential in that middle, with spin–orbit coupling in the valence edge. It and the interface energy are means of the cell's two interfaces. The interface energy is against the bulk semiconductor and the strained contact, whose strain energy is the learned potential's, at the chemical potentials given, and against the pure element for any added atoms. A relaxation has settled once its forces are under 0.12 eV/Å and the next step promises under 0.03 eV, or once they are under 0.35 eV/Å and two steps have gained under 0.03 eV.", "check_against_measurements": {"summary": "The calculated electron barriers were compared with 84 published values, for cleanly laid metals and a few silicides on 16 semiconductors, and their difference between two semiconductors under one contact was 0.42 eV off (root mean square), or 0.38 eV without two partly finished cases. Diamond, SiC, GaN and ZnO were then set aside, as their barriers had been 0.6 to 1.2 eV off in separate checks of changing the contact, and on the other eleven it was 0.30 eV off, against 0.58 eV for predicting none, with barriers that were 0.16 eV too low on average, and nearly 0.4 eV on ZnS, ZnTe and CdTe. The difference between two contacts on one III–V crystal was worse than predicting none, and so was that between two nitrides or other such compounds on Si or Ge. On Ge, counting a later comparison, six of the seven contacts that were calculated under 0.35 eV measure 0.49 to 0.60. The ordered alloys, InAs, GaSb, AlSb, AlP, BP, BAs, BeTe, CdSe, the polar faces of CdS, compound contacts on any of these but Si and Ge, hole barriers, interface energies and the effect of changing the face are unchecked.", "properties": {"electron barrier": {"bar": "missed, with an error in a change of 0.42 eV, against a bar of 0.40 and 1.50 for predicting no change, once two partly finished cases are counted", "least_change_taken_as_resolved": "0.45 eV"}}, "failed": {"a barrier's change between two contacts on one III–V crystal": "an error in a change of 0.22 eV, against a bar of 0.40 and 0.17 for predicting no change", "a barrier's change between two nitrides or other such compounds on Si or Ge": "an error in a change of 0.36 eV, against a bar of 0.40 and 0.26 for predicting no change"}}, "notes": ["with one cell, the barrier is that of the arrangement found, and another search could give a different one", "every interface is clean and at 0 K; the search lets the outer 3 to 4 Å of each crystal mix, which for a reactive metal can take up most or all of the contact, as that may be only 11 Å thick", "the search is short and can miss the lowest arrangement, and the barriers have no image lowering or band bending", "the k-mesh is shifted to leave out the zone's centre, so states at a band's very edge aren't sampled; a negative barrier means that the Fermi level lies in the band, and its size is rough", "VASP supplied the band edges' small steps from the k-mesh to the true extrema, and the spin–orbit shift"], "electron_barrier_eV": 0.31, "hole_barrier_eV": 0.93, "hse06_band_gap_eV": 1.24, "interface_energy_J_per_m2": 2.35, "values_are": "means over the cells", "cells_without_a_result": 0, "barrier_standard_error_eV": 0.14, "barrier_standard_error_is": "from the 0.14 eV by which such a contact's cells usually scatter", "chemical_potentials_against_the_elements_eV": {"Cd": -0.57, "Te": -0.57, "W": -0.47, "Si": -0.23}, "cells": [{"contact_face": "(001)", "contact_strains_percent": [2.1, -3.7], "area_angstrom2": 60.9, "formula": "Cd26Si48Te26W24", "electron_barrier_eV": 0.31, "hole_barrier_eV": 0.93, "interface_energy_J_per_m2": 2.35, "k_mesh": [4, 4, 1], "largest_force_eV_per_angstrom": 0.102, "relaxation_settled": true, "thickest_mixed_layer_angstrom": 0.0, "contact_atoms": 72, "contact_atoms_over_3.6_angstrom_from_the_semiconductors": 60, "structure_from_the_learned_potential": {"lattice_angstrom": [[0.0, 6.561, 0.0], [-9.278, 0.0, 0.0], [3.035, -1.647, 46.929]], "species": ["Si", "Si", "Si", "Si", "Si", "Si", "W", "W", "W", "W", "W", "W", "Si", "Si", "Si", "Si", "Si", "Si", "Cd", "Cd", "Te", "Te", "Te", "Te", "Cd", "Cd", "Te", "Te", "Cd", "Cd", "Te", "Te", "Cd", "Cd", "Te", "Te", "Cd", "Cd", "Te", "Te", "Cd", "Cd", "Te", "Te", "Cd", "Cd", "Te", "Te", "Cd", "Cd", "Te", "Te", "Cd", "Cd", "Te", "Te", "Cd", "Cd", "Cd", "Cd", "Te", "Te", "Te", "Cd", "Cd", "Te", "Te", "Te", "Cd", "Cd", "Si", "Si", "Si", "Si", "Si", "Si", "W", "W", "W", "W", "W", "W", "Si", "Si", "Si", "Si", "Si", "Si", "Si", "Si", "Si", "Si", "Si", "Si", "W", "W", "W", "W", "W", "W", "Si", "Si", "Si", "Si", "Si", "Si", "Si", "Si", "Si", "Si", "Si", "Si", "W", "W", "W", "W", "W", "W", "Si", "Si", "Si", "Si", "Si", "Si"], "cartesian_positions_angstrom": [[-0.017, 2.056, -18.914], [-3.118, 2.049, -18.9], [-6.194, 2.049, -18.901], [-0.016, 5.323, -18.895], [-6.193, 5.321, -18.873], [-3.117, 5.32, -18.871], [-7.755, 0.405, -17.68], [-1.561, 0.405, -17.679], [-7.754, 3.694, -17.648], [-1.561, 3.695, -17.646], [-4.658, 0.418, -17.628], [-4.659, 3.662, -17.608], [-0.015, 2.054, -16.392], [-6.272, 2.046, -16.32], [-3.041, 2.048, -16.32], [-6.222, 5.323, -16.288], [-3.088, 5.323, -16.285], [-0.012, 5.332, -16.27], [-4.66, 6.109, -14.133], [-0.02, -0.025, -13.955], [-6.815, 1.531, -13.783], [-2.505, 1.53, -13.781], [-0.014, 4.921, -11.606], [-4.652, 4.937, -11.546], [-6.944, 3.333, -11.55], [-2.357, 3.331, -11.55], [-6.993, 1.64, -9.274], [-2.306, 1.64, -9.273], [-0.01, 6.528, -9.263], [-4.649, 0.054, -9.242], [-4.645, 4.923, -6.965], [-0.006, 4.91, -6.949], [-2.327, 3.281, -6.946], [-6.96, 3.281, -6.945], [-2.32, 1.64, -4.639], [-6.959, 1.64, -4.639], [0.0, 0.0, -4.639], [-4.639, 0.0, -4.639], [0.0, 4.92, -2.32], [-4.639, 4.92, -2.32], [-6.959, 3.28, -2.32], [-2.32, 3.28, -2.32], [-6.959, 1.64, 0.0], [-2.32, 1.64, 0.0], [-4.639, 0.0, 0.0], [0.0, 0.0, 0.0], [-4.639, 4.92, 2.32], [0.0, 4.92, 2.32], [-2.32, 3.28, 2.32], [-6.959, 3.28, 2.32], [-2.32, 1.64, 4.639], [-6.959, 1.64, 4.639], [0.0, 0.0, 4.639], [-4.639, 0.0, 4.639], [-0.021, 4.926, 6.964], [-4.66, 4.913, 6.95], [-6.981, 3.284, 6.945], [-2.337, 3.284, 6.945], [-0.038, 0.066, 9.239], [-4.677, 6.524, 9.272], [-2.387, 1.643, 9.27], [-6.968, 1.643, 9.272], [-0.047, 4.936, 11.53], [-2.344, 3.341, 11.546], [-7.025, 3.342, 11.546], [-4.686, 4.933, 11.624], [-2.193, 1.52, 13.762], [-7.201, 1.529, 13.764], [-4.699, 0.016, 13.961], [-0.055, 6.089, 14.119], [-4.71, 5.324, 16.253], [-7.782, 5.314, 16.271], [-1.637, 5.313, 16.274], [-1.692, 2.033, 16.301], [-7.735, 2.032, 16.3], [-4.713, 2.038, 16.367], [-0.075, 3.654, 17.592], [-0.075, 0.408, 17.61], [-3.171, 3.683, 17.628], [-6.257, 3.684, 17.629], [-3.172, 0.393, 17.664], [-6.256, 0.393, 17.663], [-7.813, 5.311, 18.856], [-1.613, 5.31, 18.857], [-4.713, 5.311, 18.877], [-7.813, 2.039, 18.881], [-1.613, 2.04, 18.882], [-4.712, 2.046, 18.894], [-6.263, 3.682, 20.189], [-3.164, 3.682, 20.189], [-0.074, 3.68, 20.174], [-6.263, 0.395, 20.193], [-3.163, 0.394, 20.193], [-0.074, 0.394, 20.177], [-7.81, 2.041, 21.498], [-4.715, 2.042, 21.504], [-1.62, 2.041, 21.5], [-7.812, 5.317, 21.499], [-4.715, 5.317, 21.507], [-1.619, 5.317, 21.5], [-6.261, 3.68, 22.786], [-3.166, 3.68, 22.788], [-0.075, 3.68, 22.784], [-6.261, 0.399, 22.784], [-3.166, 0.399, 22.785], [-0.075, 0.398, 22.783], [-7.808, 2.04, 24.124], [-4.713, 2.04, 24.125], [-1.621, 2.04, 24.127], [-7.808, 5.32, 24.124], [-4.713, 5.32, 24.125], [-1.62, 5.319, 24.126], [-0.079, 0.402, 25.413], [-6.263, 0.402, 25.409], [-3.167, 0.402, 25.414], [-0.08, 3.678, 25.414], [-6.263, 3.678, 25.406], [-3.166, 3.678, 25.414], [-7.81, 2.045, 26.719], [-4.711, 2.045, 26.719], [-1.621, 2.042, 26.734], [-7.811, 5.317, 26.716], [-4.71, 5.317, 26.716], [-1.621, 5.316, 26.732]]}, "structure_relaxed_in_r2scan": {"lattice_angstrom": [[0.0, 6.561, 0.0], [-9.278, 0.0, 0.0], [3.034, -1.669, 47.026]], "species": ["Si", "Si", "Si", "Si", "Si", "Si", "W", "W", "W", "W", "W", "W", "Si", "Si", "Si", "Si", "Si", "Si", "Cd", "Cd", "Te", "Te", "Te", "Te", "Cd", "Cd", "Te", "Te", "Cd", "Cd", "Te", "Te", "Cd", "Cd", "Te", "Te", "Cd", "Cd", "Te", "Te", "Cd", "Cd", "Te", "Te", "Cd", "Cd", "Te", "Te", "Cd", "Cd", "Te", "Te", "Cd", "Cd", "Te", "Te", "Cd", "Cd", "Cd", "Cd", "Te", "Te", "Te", "Cd", "Cd", "Te", "Te", "Te", "Cd", "Cd", "Si", "Si", "Si", "Si", "Si", "Si", "W", "W", "W", "W", "W", "W", "Si", "Si", "Si", "Si", "Si", "Si", "Si", "Si", "Si", "Si", "Si", "Si", "W", "W", "W", "W", "W", "W", "Si", "Si", "Si", "Si", "Si", "Si", "Si", "Si", "Si", "Si", "Si", "Si", "W", "W", "W", "W", "W", "W", "Si", "Si", "Si", "Si", "Si", "Si"], "cartesian_positions_angstrom": [[-0.016, 2.08, -18.971], [-3.1, 2.066, -18.965], [-6.211, 2.067, -18.965], [-0.017, 5.343, -18.952], [-6.186, 5.346, -18.924], [-3.125, 5.346, -18.923], [-7.748, 0.422, -17.724], [-1.564, 0.422, -17.723], [-7.734, 3.741, -17.698], [-1.576, 3.74, -17.699], [-4.656, 0.458, -17.685], [-4.656, 3.629, -17.667], [-0.016, 2.126, -16.491], [-6.302, 2.071, -16.361], [-3.011, 2.072, -16.361], [-6.09, 5.297, -16.284], [-3.222, 5.295, -16.282], [-0.016, 5.304, -16.311], [-4.658, 6.004, -14.068], [-0.021, -0.149, -13.961], [-6.844, 1.55, -13.801], [-2.474, 1.55, -13.801], [-0.011, 4.911, -11.552], [-4.651, 4.922, -11.475], [-6.948, 3.324, -11.566], [-2.352, 3.326, -11.567], [-6.991, 1.644, -9.269], [-2.304, 1.644, -9.27], [-0.009, 6.543, -9.236], [-4.648, 0.072, -9.21], [-4.644, 4.919, -6.948], [-0.005, 4.907, -6.934], [-2.327, 3.281, -6.952], [-6.961, 3.281, -6.952], [-2.32, 1.64, -4.639], [-6.959, 1.64, -4.639], [0.0, 0.0, -4.639], [-4.639, 0.0, -4.639], [0.0, 4.92, -2.32], [-4.639, 4.92, -2.32], [-6.959, 3.28, -2.32], [-2.32, 3.28, -2.32], [-6.959, 1.64, 0.0], [-2.32, 1.64, 0.0], [-4.639, 0.0, 0.0], [0.0, 0.0, 0.0], [-4.639, 4.92, 2.32], [0.0, 4.92, 2.32], [-2.32, 3.28, 2.32], [-6.959, 3.28, 2.32], [-2.32, 1.64, 4.639], [-6.959, 1.64, 4.639], [0.0, 0.0, 4.639], [-4.639, 0.0, 4.639], [-0.017, 4.918, 6.941], [-4.656, 4.904, 6.926], [-6.979, 3.284, 6.945], [-2.334, 3.284, 6.945], [-0.03, 0.083, 9.191], [-4.669, 6.538, 9.226], [-2.378, 1.641, 9.253], [-6.96, 1.642, 9.255], [-0.041, 4.914, 11.437], [-2.344, 3.33, 11.54], [-7.018, 3.328, 11.544], [-4.68, 4.913, 11.541], [-2.217, 1.537, 13.755], [-7.157, 1.538, 13.76], [-4.686, -0.123, 13.941], [-0.057, 5.977, 14.032], [-4.718, 5.281, 16.267], [-7.914, 5.272, 16.241], [-1.508, 5.266, 16.235], [-1.71, 2.049, 16.317], [-7.706, 2.047, 16.317], [-4.722, 2.102, 16.437], [-0.073, 3.603, 17.621], [-0.075, 0.432, 17.639], [-3.156, 3.712, 17.65], [-6.275, 3.718, 17.654], [-3.166, 0.396, 17.672], [-6.265, 0.395, 17.68], [-7.824, 5.319, 18.879], [-1.606, 5.317, 18.874], [-4.714, 5.318, 18.904], [-7.798, 2.04, 18.92], [-1.631, 2.041, 18.918], [-4.714, 2.052, 18.921], [-6.264, 3.694, 20.225], [-3.164, 3.694, 20.224], [-0.076, 3.682, 20.219], [-6.264, 0.398, 20.227], [-3.165, 0.397, 20.226], [-0.076, 0.4, 20.223], [-7.81, 2.045, 21.531], [-4.714, 2.047, 21.532], [-1.62, 2.045, 21.532], [-7.811, 5.321, 21.525], [-4.714, 5.324, 21.53], [-1.619, 5.32, 21.525], [-6.261, 3.684, 22.817], [-3.168, 3.684, 22.817], [-0.076, 3.683, 22.817], [-6.261, 0.403, 22.816], [-3.169, 0.402, 22.816], [-0.075, 0.402, 22.815], [-7.807, 2.041, 24.161], [-4.714, 2.042, 24.16], [-1.623, 2.04, 24.161], [-7.808, 5.325, 24.162], [-4.714, 5.326, 24.163], [-1.622, 5.325, 24.162], [-0.078, 0.402, 25.447], [-6.261, 0.406, 25.447], [-3.166, 0.403, 25.448], [-0.078, 3.681, 25.452], [-6.261, 3.683, 25.446], [-3.165, 3.68, 25.453], [-7.812, 2.052, 26.753], [-4.71, 2.053, 26.753], [-1.622, 2.04, 26.759], [-7.81, 5.316, 26.752], [-4.712, 5.316, 26.752], [-1.622, 5.319, 26.756]]}}], "notes_on_the_results": {"notes": ["the calculated gap is 0.2 to 0.4 eV narrower than the measured one"]}, "run_times": ["structure search with the learned potential PET-MAD, 2 runs (112 to 124 atoms): 478 to 870 s each on 16 vCPUs (AMD EPYC).", "r²SCAN relaxation in our DFT code (124 atoms): 179 s on 16 vCPUs (AMD EPYC).", "r²SCAN single point in our DFT code (124 atoms): 653 s on 16 vCPUs (AMD EPYC)."]}